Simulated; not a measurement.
{"formula": "CaBi2Ta2O9", "space_group": "Cmc2_1", "property": "large polarons", "method": {"name": "r²SCAN, by Fröhlich's model and Feynman's solution of it, from the band masses, the Born charges and the vibrations at Γ", "program": "dft", "known_error": "In our tests on six simple semiconductors and halides, the electrons' coupling lay within 20% of the value that follows from measurements in five (listed by Devreese, arXiv:cond-mat/0004497) and was half of it in CuCl (whose measured phonon we took from memory), and holes, edges of d or f bands and compounds of Pb, Bi or Po weren't tested."}, "notes": ["Spin–orbit coupling is left out. Where an edge is made of the levels of Bi or Ta, other than s levels, it can change that carrier's mass severalfold, and the other values change with the mass.", "Masses are in electron masses, at the polar phonons' energy from each band edge, and α is the Fröhlich coupling. The model leaves out short-range forces, which can trap a carrier whatever its α.", "Here k is in the reciprocal vectors of the cell that is given.", "The remaining notes are on the crystal's structure and ground state.", "With spin–orbit coupling a gap in r²SCAN is usually too narrow, so it needn't be nearer the real one than the gap without."], "caution": "The crystal's structure or ground state is in some doubt; see the notes after the results.", "values": {"electron_frohlich_coupling": 2.92, "electron_polaron_binding_meV": 188, "electron_polaron_mass_m_e": 2.1, "hole_frohlich_coupling": null, "hole_polaron_binding_meV": null, "hole_polaron_mass_m_e": null, "mean_longitudinal_polar_phonon_meV": 63}, "structure": {"cell": {"a": 25.101, "b": 5.435, "c": 5.491}, "sites": [["Ca", "4a", 0, 0.2447, 0], ["Bi", "8b", 0.1989, 0.2213, 0.0418], ["Ta", "8b", 0.0815, 0.2525, 0.4659], ["O", "4a", 0, 0.3274, 0.4297], ["O", "8b", 0.0615, 0.0371, 0.7342], ["O", "8b", 0.0858, 0.4483, 0.1515], ["O", "8b", 0.1543, 0.1722, 0.4522], ["O", "8b", 0.251, 0.484, 0.2635]], "relaxed_in": "r²SCAN", "starting_structure": "a measured one from the Crystallography Open Database"}, "ground_state": {"method": "r²SCAN", "program": "dft", "energy_above_hull_meV_per_atom": 0, "magnetic_order": "none"}, "notes_on_the_results": {"notes": ["ε∞ is 5.19 and ε₀ is 60.0, and 1/ε∞ − 1/ε₀, as a mean over directions, is 0.176. The longitudinal polar modes that screen most lie between 31 and 96 meV. One mean stands for them only roughly.", "Electrons, at Γ: the conductivity mass is 0.85, and α uses ⟨√m⟩² = 1.1. Summed over the polar modes, α is 2.92, and with a mean phonon of 62 meV the length √(ħ/2mω) is 7.4 Å. The polaron is bound by 188 meV, and its mass is 2.1. With the band's anisotropy, the coupling is taken to add to the polaron's mass as α = 3.91 would in a round band. By direction and band, the masses run from about 0.51 to 11 or more, so one mass stands for them only roughly. At the zone-boundary point k = (1, 0, 0) the conduction bands are within 0.02 eV of this edge, which a parabola with that conductivity mass wouldn't be, so the electrons' values are rough.", "Holes, at the zone-boundary point k = (1, 0, 0): the conductivity mass is 6.3, and α uses ⟨√m⟩² = 7.7. Summed over the polar modes, α is 7.55, and with a mean phonon of 63 meV the length √(ħ/2mω) is 2.8 Å. The polaron is bound by 561 meV, and its mass is 170. The polaron's binding and mass are unsure, since so strongly coupled a carrier may well trap itself and hop, which a large polaron's model doesn't describe. None of these numbers for the holes counts as a value, since in r²SCAN another valley at a point near k = (0.05, 0.43, 0.39), or a flat stretch of the band, lies within 0.05 eV of their edge, and the model leaves that out.", "The remaining notes are on the crystal's structure and ground state.", "Learned potentials relaxed some other structures of this formula and put them higher, and DFT didn't calculate them, so one may still be lower.", "Without spin–orbit coupling, a wide gap in r²SCAN of an oxide of Bi is typically within about 10% of the measured edge of absorption."]}, "run_times": {"this_property": ["r²SCAN DFPT Γ-point phonons, permittivity and Born charges with their ground state (28 atoms, 36 k-points, further k-points of its own for the field's response): 5.5 min on 4 vCPUs (Intel Xeon 6975P-C).", "r²SCAN DFPT Γ-point phonons with their ground state (28 atoms, 100 k-points): 2.7 min on 16 vCPUs (AMD EPYC).", "r²SCAN single point with band energies, 3 runs (28 atoms, 36 k-points): from 13 s (bands at 15 k-points) to 24 s (bands at 56 k-points) on 16 vCPUs (AMD EPYC), summing to 56 s.", "Together these used 80 vCPU-minutes."]}}